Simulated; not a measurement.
{"material": "perovskite SrTiO₃ with 1 Sr for Ti and 1 O vacancy in 8 formula units, in the lowest arrangement found, stress-free", "wanted": "its permittivity, soft modes and gap, as a capacitor's dielectric", "series": ["perovskite SrTiO₃ with n times 1 Sr for Ti and 1 O vacancy, in the lowest arrangement found, stress-free: the share changes", "perovskite SrTiO₃ with 1 M for Ti and 1 O vacancy in 8 formula units, in the lowest arrangement found, stress-free: M changes"], "method": "Plane-wave PAW DFT in VASP 6.6.1 (a patched build, r10), at 0 K and without spin, in a neutral periodic cell, Sr₉Ti₇O₂₃. It has a cutoff of 600 eV, mostly the GW potentials, a correction for Pulay stress, and 8 k-points, moved a quarter of a step off Γ. The learned potential PET-MAD relaxed all 3 distinct arrangements of the added and missing atoms. It then searched for distortions from 40 shaken starts, and PBEsol relaxed its lowest 3 minima and went on from the lowest. Each functional relaxed the atoms and the lattice itself, and went on downhill wherever a vibration at Γ was unstable, alone or with a strain, whose stiffness was taken from the learned potential. So only distortions with this cell's period were tried. Force constants are by central differences: along all 114 directions in PBEsol, and along the soft and polar ones (27 in r²SCAN+rVV10 and 25 in the LDA) in the others, with PBEsol's between the rest. Optical permittivities and Born charges are by perturbation theory, which VASP doesn't have for meta-GGAs. So each permittivity that is labelled r²SCAN+rVV10 has that functional's structure and forces, but PBEsol's optical part and Born charges on that structure. For fields of 1 MV/cm, the atoms are relaxed at fixed strain under the field's forces on their zero-field Born charges, with the symmetry that the field leaves. Gaps are on a finer mesh through Γ. A hybrid's is for the r²SCAN+rVV10 structure, as PBEsol's gap there plus the hybrid's change from it on a coarse mesh. The dielectric-dependent hybrid is PBE0 with its share of exact exchange set to 1 over PBEsol's mean optical permittivity there.", "definitions": "Permittivities are relative and at fixed strain, for one domain with classical ions at 0 K, and have no part from moving walls, hopping defects or carriers. a, b and c are the conventional axes of the ideal perovskite structure, as this cell deforms them. Where it shears them, values along a, b and c are along the three perpendicular directions that lie nearest to them. A mean is a third of the trace. A numerical range is for every force constant being 0.1 eV/Å² stiffer or softer, and a permittivity is given as over a value where a direction that carries a dipole is too flat to resolve. The permittivity between two fields is the change in electric displacement over the change in field, each applied to the relaxed cell. An axis's soft mode is the lowest transverse vibration that gives at least a tenth of the ions' permittivity along it, or else the one that gives most. Where several give about a tenth, a slight change in the forces can change which that is. A negative frequency is an imaginary one. A polar distortion is one that allows a polarisation which the ions on their ideal sites wouldn't, and may be only a dopant's off-centring. Shifts are from the nearest ideal sites, less the anions' mean shift. Their polarisation has no part from the electrons, and includes that of the atoms that move around a dopant or vacancy, which isn't ferroelectricity. Space groups hold within 0.012 Å, and coordinations are Hoppe's effective ones. A cell's framework is the bonds of the cations on Ti's sites, up to 1.3 times each one's mean length. The cell counts as its phase while it keeps most of the ideal framework's bonds, gains few others, and keeps roughly its shape, so it may be tilted, distorted, or rebuilt around a dopant.", "known_errors": ["Against measurements, where the first method is judged by marks that were set beforehand. In these checks alone, a cell with any polar distortion counts as having a 1/ε of 0, since none of the measured crystals is ferroelectric.", "1/ε of titanates and KTaO₃ at room temperature, in r²SCAN+rVV10, PBEsol and the LDA: 5 values are off by a mean 46%, 61% and 32%, or with signs −43%, −61% and −12% (mark 20%). That misses. Scored again afterwards, with each polar cell's own permittivity: 5 values are off by a mean 36%, 42% and 32%, or with signs −33%, −41% and −12%.", "1/ε of rutile, titanates and BaZrO₃ under 50 K, in r²SCAN+rVV10, PBEsol and the LDA: 6 values are off by a mean 32%, 49% and 31%, or with signs −27%, −49% and −2.7% (mark 20%). That misses.", "1/ε between undoped oxides or their axes, in r²SCAN+rVV10, PBEsol and the LDA: 20 changes are off by 23%, 24% and 26% of their mean size (mark 50%); the sign is right in 20, 20 and 20 of 20 (mark 80%). That passes. Scored again afterwards, with each polar cell's own permittivity: 20 changes are off by 24%, 26% and 26% of their mean size; the sign is right in 20, 19 and 20 of 20.", "1/ε with doping or alloying, in rutile, perovskites and MgO, where Al in rutile has only a sign, in r²SCAN+rVV10, PBEsol and the LDA: 7 changes are off by 132%, 122% and 136% of their mean size (mark 50%); the sign is right in 8, 5 and 7 of 10 (mark 80%). That misses. Scored again afterwards, with each polar cell's own permittivity: 7 changes are off by 62%, 72% and 63% of their mean size; the sign is right in 8, 6 and 7 of 10.", "Whether a crystal, alloy or strained film is ferroelectric when cold, in r²SCAN+rVV10, PBEsol and the LDA: it's right in 17, 15 and 17 of 19 (mark 80%). That passes.", "SrTiO₃'s permittivity between ±1 MV/cm at room temperature, from a fit that is probably extrapolated, and which of two directions in rutile a field lowers more, in r²SCAN+rVV10, PBEsol and the LDA: 1 value is off by 39%, 54% and 17%, or with signs 39%, 54% and 17% (mark 30%); the sign is right in 1, 1 and 1 of 1 (mark 100%). That misses.", "Undoped oxides' soft modes at room temperature, in r²SCAN+rVV10, PBEsol and the LDA: 11 values are off by a mean 17%, 27% and 15%, or with signs −14%, −27% and −9% (mark 15%). That misses.", "Undoped oxides' lattice constants at room temperature, in r²SCAN+rVV10, PBEsol and the LDA: 12 values are off by a mean 0.2%, 0.3% and 1.2%, or with signs −0.2%, −0.3% and −1.2% (mark 0.5%). That passes.", "Undoped oxides' optical permittivity, which for the first method is PBEsol's on its structure, in r²SCAN+rVV10, PBEsol and the LDA: 7 values are off by a mean 15%, 16% and 15%, or with signs 15%, 16% and 15% (mark 10%). That misses.", "Undoped oxides' gaps, mostly optical ones, in HSE06, the dielectric-dependent hybrid, r²SCAN+rVV10, PBEsol and the LDA: 18 values are off by a mean 8%, 6%, 29%, 42% and 40%, or with signs −2.6%, 3.0%, −29%, −42% and −40% (mark 10%); 11 changes are off by 38%, 20%, 38%, 48% and 43% of their mean size (mark 50%); the sign is right in 10, 11, 10, 9 and 10 of 11 (mark 80%). That passes.", "Undoped SrTiO₃ is slightly ferroelectric here in r²SCAN+rVV10 and PBEsol, but not in the LDA, so a change that undoes this can raise its permittivity. The real crystal isn't polar even when cold, because of its ions' quantum motion, which is left out here.", "A ferroelectric cell's permittivity is that of one frozen domain. So a dopant or strain that makes it more polar can lower it here, and yet raise it at room temperature, by bringing the Curie point nearer. No such permittivity has a check against measurements.", "A finer k-mesh moved a soft mode's force constant by up to 0.1 eV/Å² in rutile, anatase and SrTiO₃, which is about 3% of a permittivity of 100, and 30% of one of 1,000. Equivalent axes can differ by as much. Four cases were repeated whole on finer meshes, which moved their gaps by under 1%.", "In the first 63 repeats in Quantum ESPRESSO, with other potentials, PBEsol's 1/ε differed by a median 3%. Soft crystals differed more: KTaO₃'s permittivity was about 330 here and 2,500 there, and BaO's 109 and 75.", "A doped cell is one arrangement, and not an average over them. So the arrangement, and the cell's shape, can decide the sign of a change, and of a trend with the share.", "The learned potential slightly favours polar forms. Of the first 135 cells that were searched again from another seed, two ended lower, by 1 and 4 meV per formula unit. "], "doubts": ["Some of these results are doubtful; see the notes after them."], "static_permittivity_along_a_b_c": {"r²SCAN+rVV10": [66.7, 52.8, 36.5], "PBEsol": [52.4, 41.9, 40.9], "LDA": [62.0, 41.2, 62.1]}, "mean_static_permittivity": {"r²SCAN+rVV10": 52.0, "PBEsol": 45.1, "LDA": 55.1}, "principal_static_permittivities": {"r²SCAN+rVV10": [32.6, 53.0, 70.4], "PBEsol": [33.1, 45.9, 56.2], "LDA": [37.4, 60.9, 67.1]}, "optical_permittivity_along_a_b_c": {"PBEsol on the r²SCAN+rVV10 structure": [5.35, 5.38, 5.23], "PBEsol": [5.29, 5.31, 5.24], "LDA": [5.47, 5.45, 5.47]}, "along a (the most polarisable axis in PBEsol)": {"static_permittivity's_numerical_range": {"r²SCAN+rVV10": [63.3, 70.8], "PBEsol": [50.0, 55.5], "LDA": [59.2, 65.6]}, "permittivity_between_fields_of_±1_MV_per_cm": {"r²SCAN+rVV10": 211, "PBEsol": 98.9, "LDA": 74.0}, "polarisation_gained_in_each_field_uC_per_cm2": {"r²SCAN+rVV10": [32.64, 4.62], "PBEsol": [13.44, 3.9], "LDA": [8.47, 4.46]}, "energy_stored_in_each_field_J_per_cm3": {"r²SCAN+rVV10": [5.27, 2.15], "PBEsol": [10.07, 1.86], "LDA": [4.95, 2.1]}}, "soft_mode_along_a_b_c_per_cm": {"r²SCAN+rVV10": [176, 60, 271], "PBEsol": [196, 239, 168], "LDA": [122, 252, 177]}, "its_share_of_the_ions'_permittivity": {"r²SCAN+rVV10": [0.09, 0.1, 0.11], "PBEsol": [0.15, 0.12, 0.18], "LDA": [0.16, 0.12, 0.14]}, "the_cell's_lowest_and_highest_optical_vibration_per_cm": {"PBEsol": [67, 837]}, "gap_eV": {"r²SCAN+rVV10": 2.64, "PBEsol": 2.29, "LDA": 2.06, "HSE06": 3.8, "dielectric-dependent hybrid": 3.98}, "dielectric-dependent_hybrid's_share_of_exact_exchange": 0.188, "space_group": {"r²SCAN+rVV10": "P1, with a polar distortion", "PBEsol": "P1, with a polar distortion", "LDA": "P1, with a polar distortion"}, "a_b_c_A": {"r²SCAN+rVV10": [3.948, 3.892, 4.021], "PBEsol": [3.958, 3.903, 3.99], "LDA": [3.913, 3.863, 3.933]}, "angles_deg": {"r²SCAN+rVV10": [89.9, 90.1, 89.7], "PBEsol": [89.8, 90.1, 89.7], "LDA": [89.9, 89.9, 89.6]}, "volume_per_formula_unit_A3": {"r²SCAN+rVV10": 61.79, "PBEsol": 61.64, "LDA": 59.46}, "mean_polar_shift_of_Ti_along_a_b_c_A": {"r²SCAN+rVV10": [-0.078, 0.115, 0.113], "PBEsol": [-0.096, 0.134, 0.102], "LDA": [-0.076, 0.125, 0.069]}, "polarisation_of_the_ions'_shifts_by_formal_charges_uC_per_cm2": {"r²SCAN+rVV10": 28.1, "PBEsol": 30.4, "LDA": 27.8}, "mean_angle_at_the_anions_that_join_octahedra_deg": {"r²SCAN+rVV10": 163.6, "PBEsol": 162.3, "LDA": 163.0}, "what_explains_them_in_r²SCAN+rVV10": {"by_element": {"Sr": {"mean_bond_A": 2.648, "shortest_bond_A": 2.258, "coordination": 8.9, "largest_shift_A": 0.53, "mean_PBEsol_born_charge_along_a_b_c_e": [2.58, 2.58, 2.65]}, "Ti": {"mean_bond_A": 1.925, "shortest_bond_A": 1.73, "coordination": 5.1, "largest_shift_A": 0.27, "mean_PBEsol_born_charge_along_a_b_c_e": [5.94, 5.92, 5.61]}, "O": {"largest_shift_A": 0.48, "mean_PBEsol_born_charge_along_a_b_c_e": [-2.82, -2.81, -2.74]}}, "framework's_bonds": {"ideal": 46, "lost": 0, "new": 0}, "cations_on_the_sites_beside_each_anion_vacancy": ["Sr Ti"], "valence_edge": {"over_the_mean_potential_at_the_oxygen_cores_eV": 122.08, "elements'_shares": {"O": 0.94, "Sr": 0.05}}, "conduction_edge": {"over_the_mean_potential_at_the_oxygen_cores_eV": 124.72, "elements'_shares": {"Ti": 0.9, "O": 0.08}}}, "changes": {"from": "perovskite SrTiO₃, stress-free", "1000 over the mean static permittivity": {"r²SCAN+rVV10": 17.7, "PBEsol": 19.1, "LDA": 16.6, "methods_agree_on_the_sign": "yes"}, "the permittivity between fields of ±1 MV/cm along the most polarisable axis": {"r²SCAN+rVV10": -28.0, "PBEsol": -168.1, "LDA": -121.0, "methods_agree_on_the_sign": "yes"}, "the gap, in eV": {"r²SCAN+rVV10": 0.26, "PBEsol": 0.17, "LDA": 0.08, "HSE06": 0.31, "dielectric-dependent hybrid": 0.56, "methods_agree_on_the_sign": "yes"}}, "r²SCAN+rVV10_structure": {"cell_A": [[7.897, 0.02, -0.005], [0.02, 7.783, 0.008], [-0.005, 0.007, 8.043]], "fractional_positions": {"Sr": "0.9780 0.0132 0.0179; 0.9801 0.0095 0.4795; 0.9954 0.4998 0.0063; 0.9931 0.5031 0.5122; 0.5048 0.0070 0.0272; 0.5157 0.0045 0.4835; 0.4981 0.5150 0.0153; 0.4912 0.5186 0.5087; 0.2414 0.8091 0.7503", "Ti": "0.2439 0.2520 0.2632; 0.2531 0.2730 0.7599; 0.2373 0.7571 0.2481; 0.7417 0.2605 0.2600; 0.7374 0.2479 0.7600; 0.7464 0.7493 0.2595; 0.7494 0.7592 0.7628", "O": "0.2437 0.2078 0.9863; 0.0011 0.2396 0.2508; 0.2610 0.0020 0.2677; 0.2559 0.2482 0.5023; 0.0102 0.2528 0.7400; 0.2939 0.7649 0.0231; 0.0005 0.7618 0.2133; 0.2429 0.4886 0.2292; 0.2232 0.7256 0.4768; 0.9763 0.6940 0.7669; 0.2852 0.4923 0.7722; 0.7512 0.2458 0.9934; 0.5024 0.2587 0.2418; 0.7469 0.0031 0.2476; 0.7443 0.2489 0.4917; 0.4928 0.1895 0.7490; 0.7902 0.9975 0.7436; 0.7231 0.7548 0.9955; 0.5111 0.7409 0.2758; 0.7645 0.4992 0.2400; 0.7847 0.7498 0.4847; 0.5247 0.7738 0.6986; 0.7134 0.4817 0.7452"}}, "notes_on_the_results": {"doubts": ["In r²SCAN+rVV10 a field of 1 MV/cm seems to switch the cell to another polarisation or form, which may even lie slightly lower, so the permittivity between the fields includes that jump, and may not be reversible.", "In PBEsol and the LDA a field of 1 MV/cm polarises it over 50% more than its static permittivity would, so it's probably driven into or near another form, and may not come back.", "In r²SCAN+rVV10, PBEsol and the LDA the cell is polar, so its permittivity may be a frozen ferroelectric's, and far from that at room temperature."]}, "run_times": ["a search with the learned potential PET-MAD, 3 runs (16 to 39 atoms): 47 to 334 s each on 16 vCPUs (AMD EPYC).", "PBEsol relaxation in VASP, 4 runs (39 atoms): 514 to 1,142 s each on 32 vCPUs (AMD EPYC, Intel Xeon).", "PBEsol forces on displaced atoms in VASP, 13 runs (39 atoms): 966 to 2,380 s each on 32 vCPUs (AMD EPYC, Intel Xeon).", "r²SCAN+rVV10 relaxation in VASP, 3 runs (39 atoms): 708 to 1,849 s each on 32 vCPUs (AMD EPYC, Intel Xeon).", "PBEsol permittivity and Born charges by perturbation theory in VASP, 2 runs (39 atoms): 1,408 to 1,901 s each on 32 vCPUs (AMD EPYC).", "r²SCAN+rVV10 forces on displaced atoms in VASP, 11 runs (39 atoms): 716 to 1,567 s each on 32 vCPUs (AMD EPYC, Intel Xeon).", "r²SCAN+rVV10 relaxation under constant forces in VASP, 9 runs (39 atoms): 1,245 to 2,204 s each on 32 vCPUs (AMD EPYC, Intel Xeon).", "r²SCAN+rVV10 levels on a fine mesh in VASP (39 atoms): 743 s on 32 vCPUs (AMD EPYC).", "PBEsol relaxation under constant forces in VASP, 2 runs (39 atoms): 465 to 689 s each on 32 vCPUs (AMD EPYC, Intel Xeon).", "PBEsol levels on a fine mesh in VASP, 2 runs (39 atoms): 329 to 678 s each on 32 vCPUs (AMD EPYC, Intel Xeon).", "LDA relaxation in VASP (39 atoms): 718 s on 32 vCPUs (AMD EPYC).", "LDA forces on displaced atoms in VASP, 7 runs (39 atoms): 249 to 1,659 s each on 32 vCPUs (AMD EPYC, Intel Xeon).", "LDA permittivity and Born charges by perturbation theory in VASP (39 atoms): 1,147 s on 32 vCPUs (AMD EPYC).", "LDA relaxation under constant forces in VASP, 2 runs (39 atoms): 210 to 491 s each on 32 vCPUs (AMD EPYC, Intel Xeon).", "LDA levels on a fine mesh in VASP (39 atoms): 881 s on 32 vCPUs (AMD EPYC).", "HSE06 single point in VASP, 3 runs (16 to 39 atoms): 338 to 1,365 s each on 32 vCPUs (AMD EPYC).", "dielectric-dependent hybrid single point in VASP (39 atoms): 824 s on 32 vCPUs (AMD EPYC).", "PBEsol relaxation in VASP, 4 runs (16 to 20 atoms): 122 to 316 s each on 16 vCPUs (AMD EPYC).", "PBEsol forces on displaced atoms in VASP, 3 runs (16 to 20 atoms): 356 to 1,289 s each on 16 vCPUs (AMD EPYC).", "r²SCAN+rVV10 relaxation in VASP, 3 runs (16 to 20 atoms): 293 to 1,237 s each on 16 vCPUs (AMD EPYC).", "PBEsol permittivity and Born charges by perturbation theory in VASP, 2 runs (16 to 20 atoms): 752 to 1,308 s each on 16 vCPUs (AMD EPYC).", "r²SCAN+rVV10 forces on displaced atoms in VASP, 4 runs (16 to 20 atoms): 593 to 888 s each on 16 vCPUs (AMD EPYC).", "LDA relaxation in VASP, 2 runs (16 to 20 atoms): 299 to 856 s each on 16 vCPUs (AMD EPYC).", "LDA forces on displaced atoms in VASP, 3 runs (16 to 20 atoms): 135 to 312 s each on 16 vCPUs (AMD EPYC, Intel Xeon).", "PBEsol levels on a fine mesh in VASP, 2 runs (16 to 20 atoms): 141 to 176 s each on 16 vCPUs (AMD EPYC, Intel Xeon)."]}